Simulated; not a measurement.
{"formula": "Cs2TlCl5", "space_group": "Pnma", "property": "electric field gradients and quadrupole couplings", "method": {"name": "r²SCAN+rVV10", "program": "dft", "known_error": "In our tests on 74 crystals, 83 quadrupole couplings of various elements lay typically 10% from the measured ones, and within 25% four times in five, though small ones can be far off."}, "notes": ["The gradients are for atoms at rest. Vzz is the tensor's principal value of largest size. A coupling is the size of eQVzz/h, for the isotope's tabulated quadrupole moment Q (Stone, IAEA, INDC(NDS)-0833, 2021). A site's number counts its element's sites in the structure's order.", "Spin–orbit coupling is left out, which can move the gradients at and beside Tl. In our tests it moved some heavy elements' by next to nothing, and Bi's in Bi₂Se₃ by over half.", "We haven't compared a gradient at Tl with measurement, so the known error doesn't cover it.", "The remaining notes are on the crystal's structure and ground state.", "The gap of a halide in r²SCAN+rVV10 is typically 25 to 35% too narrow, by our tests."], "caution": "Some of these results are doubtful; see the notes after them.", "structure": {"cell": {"a": 9.239, "b": 7.426, "c": 14.923}, "sites": [["Cs", "4c", 0.0319, 0.25, 0.2026], ["Cs", "4c", 0.3245, 0.25, 0.9211], ["Tl", "4c", 0.3107, 0.25, 0.5706], ["Cl", "4a", 0, 0, 0], ["Cl", "4c", 0.1978, 0.25, 0.4144], ["Cl", "4c", 0.4777, 0.25, 0.7033], ["Cl", "8d", 0.1537, 0.5096, 0.6246]], "relaxed_in": "r²SCAN+rVV10", "starting_structure": "a measured one from the Crystallography Open Database"}, "values": {"sites": {"Cs1": {"Vzz_1e21_V_per_m2": 2.01, "asymmetry": 0.93, "isotope": "133Cs", "quadrupole_coupling_size_MHz": 0.166, "highest_NQR_line_MHz": 0.032}, "Cs2": {"Vzz_1e21_V_per_m2": -2.18, "asymmetry": 0.37, "isotope": "133Cs", "quadrupole_coupling_size_MHz": 0.181, "highest_NQR_line_MHz": 0.038}, "Tl": {"Vzz_1e21_V_per_m2": -12.5, "asymmetry": 0.66}, "Cl1": {"Vzz_1e21_V_per_m2": 14.6, "asymmetry": 0.09, "Vzz_axis": "towards a neighbouring Tl", "isotope": "35Cl", "quadrupole_coupling_size_MHz": 28.8, "highest_NQR_line_MHz": 14.4}, "Cl2": {"Vzz_1e21_V_per_m2": 16.2, "asymmetry": 0.05, "Vzz_axis": "towards a neighbouring Tl", "isotope": "35Cl", "quadrupole_coupling_size_MHz": 32.0, "highest_NQR_line_MHz": 16.0}, "Cl3": {"Vzz_1e21_V_per_m2": 17.2, "asymmetry": 0.01, "Vzz_axis": "towards a neighbouring Tl", "isotope": "35Cl", "quadrupole_coupling_size_MHz": 33.9, "highest_NQR_line_MHz": 16.9}, "Cl4": {"Vzz_1e21_V_per_m2": 14.8, "asymmetry": 0.09, "Vzz_axis": "towards a neighbouring Tl", "isotope": "35Cl", "quadrupole_coupling_size_MHz": 29.3, "highest_NQR_line_MHz": 14.7}}}, "ground_state": {"method": "r²SCAN+rVV10", "program": "dft", "energy_above_hull_meV_per_atom": 0, "magnetic_order": "none"}, "notes_on_the_results": {"notes": ["By Löwdin's projections, Cl2's p orbital along the axis of Vzz holds 1.62 electrons, and the two across it 1.89 each on average; Cl3's p orbital along the axis of Vzz holds 1.60 electrons, and the two across it 1.88 each on average; Cl4's p orbital along the axis of Vzz holds 1.63 electrons, and the two across it 1.88 each on average. These counts move charge from anions to cations, so they compare only between sites with like neighbours, and to about 0.03 electron. In our tests such counts followed large changes of a gradient, but not always those of about 10%.", "Where the asymmetry is near 1, Vzz's sign and axis say little."]}, "run_times": {"this_property": ["r²SCAN+rVV10 single point with electric field gradients (32 atoms, 48 k-points): 26 s on 16 vCPUs (AMD EPYC).", "r²SCAN+rVV10 single point (32 atoms, 48 k-points): 36 s on 16 vCPUs (AMD EPYC).", "Together these used 17 vCPU-minutes."]}}